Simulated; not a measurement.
{"formula": "Fe3PdAl4", "space_group": "P2/m", "property": "orbital make-up of the electronic states", "method": {"name": "r²SCAN, with Löwdin's projections of the states", "program": "our DFT code", "known_error": "In our tests on 61 crystals, our DFT code and VASP agreed within 0.05 eV on a centre and 1 point on a share nine times in ten, but another choice of orbitals often changes a share by 10 to 60% of itself, and typically moves a centre by 0.1 eV, or by 0.3 for an early metal's d and 0.7 for a metal's p."}, "notes": ["Our DFT code projects the states on free atoms' orbitals, made orthogonal by Löwdin's method, and our own script averages over energy, so counts and shares are approximate.", "A shell's centre is the mean energy of the middle 80% of its filled states, over all its element's atoms, and its marks are the means around their 10% and 90% points. Its count includes its share of the bonds, so a formally empty shell has one too.", "Energies are from the Fermi level, and states are counted down to −12 eV, or −17 for Al 3p. A shell may have gaps between its marks, so its centre is a mean and needn't be a level. Weight in a distant band can pull a mark far out, and the centre too.", "Densities of states are of both spins, and are converged to about 5%, except beside narrow peaks and in dips. Those at the Fermi level are averaged over about 0.1 eV, so beside a steep edge they take in its tail.", "The rest of the states lies in shells that aren't named, such as most elements' outer s, or in no orbital, as between the atoms. Most metals' empty p shells aren't projected on, so their neighbours' counts and shares take in part of that weight.", "The remaining notes are on the crystal's structure and ground state.", "r²SCAN puts the magnetic metals Cr, Fe and Co too low in energy beside many of their compounds, so one that has been made can seem unstable, most of all where that element is among its competing phases.", "r²SCAN can give a metal moments that are too large, or that the real one lacks, and can choose the wrong order."], "structure": {"cell": {"a": 4.15, "b": 3.039, "c": 8.285, "beta": 94.22}, "sites": [["Fe", "1a", 0, 0, 0], ["Fe", "2m", 0.4626, 0, 0.2405], ["Pd", "1c", 0, 0, 0.5], ["Al", "1e", 0.5, 0.5, 0], ["Al", "1h", 0.5, 0.5, 0.5], ["Al", "2n", 0.0295, 0.5, 0.7547]], "relaxed_in": "r²SCAN", "starting_structure": "a calculated one from the Alexandria database"}, "values": {"filled_shells": {"Fe 3d": {"electrons_per_atom": 6.9, "centre_eV": -2.46, "lower_mark_eV": -4.4, "upper_mark_eV": -0.8}, "Pd 4d": {"electrons_per_atom": 9.4, "centre_eV": -4.53, "lower_mark_eV": -6.4, "upper_mark_eV": -2.3}, "Al 3p": {"electrons_per_atom": 2.4, "centre_eV": -4.21, "lower_mark_eV": -8.1, "upper_mark_eV": -1.2}}, "states_at_the_fermi_level_per_eV_per_atom": 0.36, "mean_states_per_eV_per_atom_in_ranges_from_the_fermi_level": {"−1.5 to 0 eV": 0.69, "−0.3 to 0 eV": 0.3, "0 to 0.3 eV": 0.43, "0 to 1.5 eV": 0.54}, "shares_at_the_fermi_level_percent": {"Fe 3d": 65, "Al 3p": 21, "Pd 4d": 4, "the rest": 11}, "states_at_the_fermi_level_per_eV_per_atom_of_its_element": {"Fe 3d": 0.62, "Pd 4d": 0.11, "Al 3p": 0.15}}, "ground_state": {"method": "r²SCAN", "program": "our DFT code", "energy_above_hull_meV_per_atom": 40, "magnetic_order": "antiferromagnetic"}, "notes_on_the_results": {"notes": ["Within 1.5 eV of the Fermi level the density of states, per eV and atom and averaged over about 0.1 eV, is highest (1.11) at −1.25 eV. Within 1.5 eV of the Fermi level it is lowest (0.29) at −0.25 eV.", "The remaining notes are on the crystal's structure and ground state.", "The crystal's relaxation began in space group Pmmm with 8 atoms in the primitive cell, and didn't keep that symmetry."]}, "run_times": {"this_property": ["Our DFT code, r²SCAN single point with density of states (16 atoms, 245 k-points, 1,568-point k-mesh for the density of states, spin-polarised): 69 s on 16 vCPUs (AMD EPYC)."]}}